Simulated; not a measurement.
{"formula": "YAu5", "space_group": "P-62m", "property": "electric field gradients and quadrupole couplings", "method": {"name": "r²SCAN", "program": "dft", "known_error": "These runs use's own PAW data, which differ from the ground state's."}, "notes": ["The gradients are for atoms at rest. Vzz is the tensor's principal value of largest size. A coupling is the size of eQVzz/h, for the isotope's tabulated quadrupole moment Q (Stone, IAEA, INDC(NDS)-0833, 2021). A site's number counts its element's sites in the structure's order.", "Spin–orbit coupling is left out, which can move the gradients at and beside Au. In our tests it moved some heavy elements' by next to nothing, and Bi's in Bi₂Se₃ by over half."], "caution": "Some of these results are doubtful; see the notes after them.", "values": {"sites": {"Y": {"Vzz_1e21_V_per_m2": -0.98, "asymmetry": 0.0}, "Au1": {"Vzz_1e21_V_per_m2": -11.6, "asymmetry": 0.0, "Vzz_axis": "along c", "isotope": "197Au", "quadrupole_coupling_size_MHz": 154, "highest_NQR_line_MHz": 77.0}, "Au2": {"Vzz_1e21_V_per_m2": 10.6, "asymmetry": 0.02, "Vzz_axis": "along c", "isotope": "197Au", "quadrupole_coupling_size_MHz": 141, "highest_NQR_line_MHz": 70.3}}}, "structure": {"cell": {"a": 5.146, "c": 4.99}, "sites": [["Y", "1a", 0, 0, 0], ["Au", "2c", "1/3", "2/3", 0], ["Au", "3g", 0.3361, 0, 0.5]], "relaxed_in": "r²SCAN", "starting_structure": "a calculated one from the Alexandria database"}, "ground_state": {"method": "r²SCAN", "program": "dft", "energy_above_hull_meV_per_atom": 71, "magnetic_order": "none"}, "notes_on_the_results": {"notes": ["By Löwdin's projections in the DFT code, Au1's d orbitals hold 9.70 electrons, and dxy + dx²−y² − (dxz + dyz)/2 − dz² is −0.04, with z along the axis of Vzz; Au2's d orbitals hold 9.73 electrons, and dxy + dx²−y² − (dxz + dyz)/2 − dz² is +0.04, with z along the axis of Vzz. These counts move charge from anions to cations, so they compare only between sites with like neighbours, and to about 0.03 electron. A positive imbalance makes Vzz more positive, but uneven p orbitals, which aren't counted, often outweigh it.", "The gradient at Au1 and Au2 is less sure than the known error says. Those of linear gold(I) were 11 to 38% too small, and those of square-planar gold(III) up to 1.9 mm/s off, most of all where the measured one is near zero.", "At Y, a coarser mesh of k-points may change the gradient by up to a quarter, or by 0.04 × 10²¹ V/m² where it is small."]}, "run_times": {"this_property": ["r²SCAN single point with electric field gradients (6 atoms, 4,352 k-points): 1.7 min on 4 vCPUs (Intel Xeon).", "r²SCAN single point with electric field gradients on a coarser k-mesh as a check (6 atoms, 1,911 k-points): 22 s on 4 vCPUs (Intel Xeon).", "r²SCAN single point (6 atoms, 10×10×10 k-mesh): 31 s on 4 vCPUs (Intel Xeon).", "Together these used 10 vCPU-minutes."]}}